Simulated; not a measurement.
{"property": "binding of a point defect to a dislocation", "host": "ZnO", "host_structure": "wurtzite", "dislocation": "threading mixed (a+c) dislocation", "burgers_vector": "1/3⟨11-23⟩, 6.13 Å long", "line": "[0001]", "glide_plane": "{1-100}", "form": "a bonding from a further search", "defect": "Sb in place of O", "series": ["Substitutes for O, and its vacancy, at the threading mixed (a+c) dislocation in ZnO, by defect", "Sb in place of O at the dislocations of ZnO, by dislocation"], "definition": "The defect's energy in the perfect crystal less that at its best place found at the core, each over the same cell without it, so that a positive value means attraction. The defect is defined by the atoms added and removed, and may take any shape. The main value has the Fermi level at the middle of each method's own gap, and on each side the charge that HSE06 makes stable there, among those found. The cores' own bands keep their filling. The guest has left its site and is bonded to three or more O, as when it changes places with a neighbour, but only in the perfect crystal. No start had the guest and that neighbour far apart, which may be lower still.", "cell": "A periodic cell of 672 atoms, 10.4 Å long along the line, has two straight dislocations of opposite sign. Each lies 17 Å from the nearest other, and the cell was strained to cancel its mean stress, except along the line. One dislocation takes the defect.", "method": "Plane-wave PAW DFT in our DFT code, at 0 K, with no vibrations or spin–orbit coupling. Every run has a cutoff of 330 eV (the middle of its fade, and below the program's default for many elements) and Gaussian smearing of 0.01 eV. r²SCAN relaxed the structures, at its own lattice. The values in HSE06 and a dielectric-dependent r²SCAN hybrid (23.0% exact exchange, which is 1/ε∞ in r²SCAN) are single points on those. Each supercell's energy follows our DFT code's search for lower electronic states, magnetic ones included. The reference is a perfect supercell of 672 atoms with the same length along the line. Forces are under 0.02 eV/Å, at the k-point (¼, ¼, ¼). Charged cells have Kumagai and Oba's correction, with r²SCAN's static permittivity (a mean of 9.1), and the two cells are aligned by the potential at the atoms farthest from the cores. A charge counts only where our own test finds its carriers bound to the defect, and not spread through the cell or along a core. A carrier that only a hybrid's own relaxation would trap is missed.", "search": "At the core the learned potential PET-MAD made 64 relaxations, from unlike sites and from random leaps. At each charge of the main search another learned potential relaxed 44 starts. DFT relaxed 43 structures: the lowest of those and some sites picked for their strain or bonding, and at other charges its own lowest, and some in which the guest had changed places with a neighbour, on selected bonds only. The perfect crystal was searched likewise, with 24 in DFT, some from such a change of places.", "known_errors": "This kind of calculation missed its small check against measurements. In Si, r²SCAN binds neutral O 44% and neutral B 90% more strongly than measured, and neutral Au 53% more weakly, though measurements average over sites. A weaker check of sites, mostly against images of nitride alloys, passed with 9 of 10: in eight cases in GaN, AlN and diamond (four from one experiment) r²SCAN puts the solute on the observed side of the core, as its size alone would, and in GaN it picks the dislocation that gathers more Al, but not the one that gathers more Mg. Binding energies in other hosts, and the charge levels, are unchecked. In 15 repeats, a cell with 1.8 times the atoms changed r²SCAN's binding by 0.025 eV (3%) on average, and by up to 0.08 eV (20%) for a charged dopant in GaAs. In 5, a longer line changed it by 0.016 eV (1%) on average. In 29 random cases, two searches from different seeds, one twice as wide and neither with exchanges of atoms, gave main values within 0.05 eV in 25. For a vacancy and an interstitial in SiC they differed by 0.6 and 0.7 eV (19 and 66%). In 6 cases the energy at some charge differed by over 0.1 eV, so the other charges and the levels are less sure. On 67 bindings in 14 semiconductors, r²SCAN in VASP differed by 0.024 eV (2%) on average, and at most by 0.18 eV (43%), for Cu in InP. That leaves out five in which VASP ended in another spin state, and those in which it gave no value. In 58 tests of r²SCAN, PBEsol and RPBE on small cells, these settings gave forces within 0.5% of those at 600 eV with the default cores.", "doubts": ["Some of these results are doubtful; see the notes after them."], "charge": {"at_the_core": 3, "in_the_perfect_crystal": 5}, "binding_energy_eV": {"r²SCAN": 4.27, "HSE06": 4.22, "dielectric-dependent r²SCAN hybrid": 4.52}, "by_charge": {"+5": {"binding_eV": {"r²SCAN": 3.11, "HSE06": 3.34}}, "+3": {"r²SCAN in the perfect crystal": "3 O at 2.00–2.02 Å, 0.0 μB", "binding_eV": {"r²SCAN": 3.93, "HSE06": 4.34}}, "+2": {"r²SCAN in the perfect crystal": "1 O + 3 Zn at 2.11–2.63 Å, 1.0 μB", "binding_eV": {"r²SCAN": 3.95}}, "+1": {"r²SCAN at the core": "1 O + 3 Zn at 2.11–2.57 Å, 0.0 μB", "r²SCAN in the perfect crystal": "1 O + 4 Zn at 2.20–2.67 Å, 0.0 μB", "binding_eV": {"r²SCAN": 3.87}}, "0": {"r²SCAN at the core": "4 Zn + 1 O at 2.49–2.79 Å, 1.0 μB, and metastable, as freeing carriers to a band gains 0.76 eV", "r²SCAN in the perfect crystal": "4 Zn at 2.48–2.50 Å, 1.0 μB"}, "−1": {"r²SCAN at the core": "4 Zn + 1 O at 2.45–3.01 Å, 0.0 μB, and metastable, as freeing carriers to a band gains 0.96 eV", "r²SCAN in the perfect crystal": "4 Zn at 2.44–2.46 Å, 0.0 μB, and metastable, as freeing carriers to a band gains 0.08 eV"}}, "charge_levels": {"about": "Transitions between the charges that count, in eV above the perfect crystal's valence edge, so with no shallow, hydrogen-like ones. HSE06 has only the charges that r²SCAN makes stable, or nearly so, in or near its gap, at the core or in the crystal. The core's are given only within the window in which the clean core stays neutral, as judged by the clean array's bands and by opening or forming a bond to trap two carriers, with like trials of one. Here it's narrowed by a deeper trap, which separate runs found by relaxing a guest's charged form without the guest.", "r²SCAN": {"crystal's_gap": 1.26, "in_the_perfect_crystal": {"+5/+3": 0.46, "+3/0": 0.85}, "window": [0.11, 1.19], "at_the_core": {"+3/+1": 0.94}, "binding_eV_with_the_Fermi_level_at_the_window's_ends": [3.23, 3.42]}, "HSE06": {"crystal's_gap": 2.54, "in_the_perfect_crystal": {"+5/+3": 1.33, "+3/0": 1.72, "0/−1": 2.22}, "window": [0.33, 2.45], "at_the_core": {"+5/+3": 0.83, "+3/+1": 1.84}, "binding_eV_with_the_Fermi_level_at_the_window's_ends": [3.34, 3.14]}}, "by_place": {"about": "r²SCAN's binding at each unlike place that it relaxed, with the charge −1 there and in the perfect crystal. It leaves out 4 where the defect didn't hold that charge or the other dislocation changed, which may be lower. Where the guest has left its site, x and y are its own, and the volume is that site's.", "columns": ["x from the core's middle (Å)", "y", "the clean site's volume (% over the crystal's)", "nearest atoms", "binding (eV)"], "rows": [[0.5, -4.7, 7.8, "4 Zn + 1 O at 2.45–3.01 Å", 2.46], [8.5, -10.0, 0.1, "4 Zn at 2.44–2.47 Å", 0.06, "between the dislocations"]]}, "structures_in_r²SCAN": {"about": "Of the main states. Atoms are given in Å from the guest, with z along the line, and at the core y normal to {1-100}. The crystal's nearest neighbours are 1.97 Å apart. A Löwdin charge depends on its basis, and suits only a comparison of the two places.", "clean_core": {"period_ang": 5.21, "in_5.21_ang_of_line": {"rings_of_3_4_5_or_7_atoms": {"4": 2}, "atoms_without_their_four_usual_neighbours": {"Zn bonded to 3 O": 1, "Zn bonded to 5 O": 1}}, "shortest_and_longest_bonds_ang": {"Zn–O": [1.88, 2.33]}, "least_and_greatest_bond_angle_deg": [82, 165]}, "at_the_core": {"ang_from_the_core's_middle": 4.6, "side": "away from the extra half-plane (stretched)", "clean_site's_Voronoi_volume_percent_over_the_crystal's": 4.8, "clean_site's_neighbours": {"Zn": 4}, "electron's_potential_energy_at_the_clean_site_over_the_far_atoms'_eV": 0.16, "ang_off_its_site": 1.54, "host_atoms_that_moved_over_0.3_bonds": 9, "Lowdin_charge_e": 0.41, "moment_added_to_the_cell_muB": 0.0, "charge_correction_eV": 0.41, "atoms": ["Sb 0.00 0.00 0.00", "O -1.12 -0.68 1.50", "O -0.45 2.00 0.16", "Zn -1.56 -0.82 -1.78", "Zn 2.51 -1.01 0.15", "Zn -0.43 2.47 -1.79", "Zn 1.29 0.22 2.79", "O -1.14 -2.74 -1.35", "Zn 1.07 3.00 0.87", "Zn -3.01 0.06 1.59", "O 2.59 -0.97 2.13"]}, "in_the_perfect_crystal": {"nearest_atoms": "3 O at 1.97–1.99 Å", "ang_off_its_site": 1.65, "host_atoms_that_moved_over_0.3_bonds": 2, "Lowdin_charge_e": 1.29, "moment_added_to_the_cell_muB": 0.0, "charge_correction_eV": 1.2, "shape": "The guest has left its site and is bonded to O, as when it changes places with a neighbour.", "atoms": ["Sb 0.00 0.00 0.00", "O -1.81 -0.60 -0.50", "O -0.30 0.26 1.95", "O -0.17 1.91 -0.54", "O -0.28 0.22 -3.13", "Zn 1.43 -0.75 2.78", "Zn -1.95 -0.73 -2.60", "Zn -1.96 -2.69 0.08", "Zn 1.37 -3.03 0.20", "Zn -1.72 2.94 -0.09", "Zn -0.23 2.12 -2.66", "Zn 3.39 0.43 0.21", "Zn 1.40 -0.74 -3.04", "Zn -1.99 -0.76 2.72", "Zn 1.49 3.13 0.11", "Zn -0.33 2.21 2.69", "O 1.31 -2.54 2.06", "O -0.30 -3.47 -0.59"]}}, "notes_on_the_results": {"doubts": ["A point charge fits the far atoms' potentials poorly at the core (a scatter of 0.06 V), so the correction is unsure.", "A point charge fits the far atoms' potentials poorly in the perfect crystal (a scatter of 0.06 V), so the correction is unsure.", "Atoms over two bonds from the defect moved by up to 0.9 Å, so the core has shifted or been rebuilt, and the value holds for one defect in each 10 Å of line."]}, "run_times": ["r²SCAN relaxation of the host alone in the dipole's cell, with a search for lower electronic states, in our DFT code (672 atoms): 1,126 s on 32 vCPUs (AMD EPYC).", "a search of a defect's sites and shapes, with the learned potential PET-MAD, 2 runs (672 atoms): 325 to 330 s each on 16 vCPUs (AMD EPYC, Intel Xeon).", "r²SCAN relaxation of the defect in the dipole's cell, with a search for lower electronic states, in our DFT code, 43 runs (672 atoms): 39 to 115 s each on one H100.", "relaxations with a learned potential, and not DFT, 12 runs (672 atoms): 11 to 39 s each on one shared H100.", "r²SCAN relaxation of the host after the guest has left, in the dipole's cell, with a search for lower electronic states, in our DFT code, 11 runs (672 atoms): 43 to 70 s each on one H100.", "HSE06 single point of the defect in the dipole's cell, with a search for lower electronic states, in our DFT code, 4 runs (672 atoms): 85 to 94 s each on one H100.", "HSE06 single point of the host alone in the dipole's cell, with a search for lower electronic states, in our DFT code (672 atoms): 87 s on one H100.", "r²SCAN relaxation of carriers that the clean core traps, in the dipole's cell, with a search for lower electronic states, in our DFT code, 6 runs (672 atoms): 1,038 to 6,710 s each on 32 vCPUs (AMD EPYC, Intel Xeon).", "dielectric-dependent r²SCAN hybrid single point of the defect in the dipole's cell, with a search for lower electronic states, in our DFT code (672 atoms): 110 s on one H100.", "dielectric-dependent r²SCAN hybrid single point of the host alone in the dipole's cell, with a search for lower electronic states, in our DFT code (672 atoms): 110 s on one H100.", "r²SCAN relaxation of the host alone in the perfect supercell, with a search for lower electronic states, in our DFT code (672 atoms): 620 s on 32 vCPUs (AMD EPYC).", "r²SCAN relaxation of the defect in the perfect supercell, with a search for lower electronic states, in our DFT code, 24 runs (672 atoms): 39 to 117 s each on one H100.", "HSE06 single point of the defect in the perfect supercell, with a search for lower electronic states, in our DFT code, 4 runs (672 atoms): 84 to 104 s each on one H100.", "HSE06 single point of the host alone in the perfect supercell, with a search for lower electronic states, in our DFT code (672 atoms): 86 s on one H200.", "dielectric-dependent r²SCAN hybrid single point of the defect in the perfect supercell, with a search for lower electronic states, in our DFT code (672 atoms): 111 s on one H100.", "dielectric-dependent r²SCAN hybrid single point of the host alone in the perfect supercell, with a search for lower electronic states, in our DFT code (672 atoms): 106 s on one H200."]}